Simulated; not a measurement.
{"formula": "Zr3C2O", "space_group": "C2/m", "property": "relaxed structure and formation energy", "method": {"name": "r²SCAN", "program": "dft", "known_error": "On alloys and other crystals with few anions or none in our tests, it missed measured formation enthalpies by 0.05 eV per atom and volumes by 1.5% on average. Its competing phases and elements may have used any of our builds. Put on one zero, their energies agreed within 0.13 meV per atom in nine of ten, but about one magnetic run in fifty ended in another state."}, "notes": ["A learned potential took the relaxation's first steps, and DFT finished it. No distortion of lower symmetry was looked for, except any that an order of spins or orbitals brings, so the crystal may be unstable against one.", "The hull is built from a list of measured and predicted phases of these elements, in the same method. Most of those were relaxed by a learned potential and then loosely by DFT, which in a few left the potential's cell as it was.", "In our tests the cohesive energies of 22 transition metals missed by 0.4 eV per atom on average, and a compound carries its elements' errors in proportion.", "The states at the Fermi level are averaged over about 0.1 eV.", "A label such as Zr1 counts that element's sites, in the structure's order.", "The formation energy is relative to ω-Zr (lower in r²SCAN than its usual form), graphite and O₂ molecules.", "Our list of phases has no other structure of this formula, so none was compared."], "values": {"formation_energy_eV_per_atom": -1.69, "energy_above_hull_meV_per_atom": 0, "cohesive_energy_eV_per_atom": 7.55, "band_gap_eV": 0.0, "states_at_fermi_level_per_eV_per_atom": 0.26, "unenhanced_sommerfeld_coefficient_mJ_per_K2_per_mol_of_atoms": 0.62, "density_g_per_cm3": 6.79, "volume_Å3_per_atom": 12.78, "magnetic_order": "none", "dimensions_of_bonding": 3, "is_polar": false, "nearest_neighbours_Å": {"Zr–C": 2.28, "Zr–O": 2.38}, "neighbours": {"Zr1": "4 C (2 at 2.29, 1 at 2.32 and 1 at 2.37 Å) and 2 O at 2.38 Å [ZrC₄O₂ octahedron]", "Zr2": "4 C (2 at 2.28, 1 at 2.33 and 1 at 2.35 Å) and 2 O at 2.40 and 2.41 Å [ZrC₄O₂ octahedron]", "C1": "6 Zr (4 at 2.28 and 2 at 2.37 Å)", "C2": "6 Zr (2 at 2.32 and 4 at 2.33 Å)", "C3": "6 Zr (2 at 2.28, 2 at 2.29 and 2 at 2.35 Å)", "O": "6 Zr (2 at 2.38, 2 at 2.40 and 2 at 2.41 Å)"}, "shortest_distances_of_other_pairs_Å": {"Zr–Zr": 3.19}, "lowest_mixture_of_other_formulas": [{"formula": "Zr6C5O", "space_group": "C2/m", "share_of_atoms": 0.588, "formation_energy_eV_per_atom": -1.377, "structure_is_from": "Alexandria"}, {"formula": "Zr6C3O2", "space_group": "C2/m", "share_of_atoms": 0.324, "formation_energy_eV_per_atom": -1.685, "structure_is_from": "Alexandria"}, {"formula": "ZrO2", "space_group": "P2_1/c", "share_of_atoms": 0.088, "formation_energy_eV_per_atom": -3.742, "structure_is_from": "the Materials Project"}], "energy_above_that_mixture_meV_per_atom": -5}, "structure": {"cell": {"a": 5.722, "b": 9.909, "c": 5.741, "beta": 109.5}, "sites": [["Zr", "4i", 0.2619, 0, 0.7567], ["Zr", "8j", 0.2491, 0.3382, 0.7628], ["C", "2a", 0, 0, 0], ["C", "2d", 0, 0.5, 0.5], ["C", "4g", 0, 0.334, 0], ["O", "4h", 0, 0.1661, 0.5]], "relaxed_in": "r²SCAN", "before_relaxation": {"source": "a guess, made by putting other elements into another crystal's structure, and relaxing or resizing it with learned potentials", "space_group": "C2/m", "cell": {"a": 5.721, "b": 9.904, "c": 5.744, "beta": 109.48}, "sites": [["Zr", "4i", 0.261, 0, 0.7564], ["Zr", "8j", 0.2487, 0.3378, 0.7616], ["C", "2a", 0, 0, 0], ["C", "2d", 0, 0.5, 0.5], ["C", "4g", 0, 0.3343, 0], ["O", "4h", 0, 0.1673, 0.5]]}}, "notes_on_the_results": {"notes": ["Through its 4 C and 2 O, each Zr shares edges with 12 Zr, and corners with 6 Zr (Zr–C/O–Zr 177 to 180°).", "The relaxed crystal is itself among the listed phases, one built by analogy with a form of Zr₆C₃O₂N.", "No lower state came from starting with parallel spins."]}, "run_times": {"relaxation_and_ground_state": ["The learned potential PET-MAD, first guess at the structure, which DFT may not use (12 atoms): 14 s on 4 vCPUs (AMD EPYC).", "r²SCAN single point, 2 runs (12 atoms): 11 s (6×6×6 k-mesh, light settings) and 13 s (63 k-points, spin-polarised) on 4 vCPUs (AMD EPYC).", "r²SCAN single point, 3 runs (12 atoms): from 8 s (6×6×6 k-mesh, spin-polarised, light settings) to 10 s (576 k-points) on 16 vCPUs (AMD EPYC), summing to 26 s.", "r²SCAN relaxation, 2 runs (12 atoms, 4 steps): 8 s (256 k-points) and 11 s (576 k-points) on 16 vCPUs (AMD EPYC).", "r²SCAN single point with band energies (12 atoms, 288 k-points, bands at 454 k-points): 16 s on 16 vCPUs (AMD EPYC).", "Together these used 19 vCPU-minutes."]}}